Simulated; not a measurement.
{"formula": "Ca2CuO3", "space_group": "Immm", "property": "sound speeds, the Debye temperature, and rough estimates of the thermal conductivity", "method": {"name": "Christoffel's equation for sound, starting from the crystal as relaxed in PBE", "program": "dft", "run_in": "PBE", "by_quantity": ["Debye temperature, longitudinal speed of sound, transverse speed of sound: PBE, from the elastic constants"], "in_general": "The elastic constants, from strained cells in the ground state's own method, give the speeds and the Debye temperature. Cahill's model gives the conductivity of a glass, and Slack's formula a rough one for the crystal, with no scattering calculated and the anharmonicity guessed from Poisson's ratio. In our test on 51 measured crystals, with r²SCAN's elastic constants, Slack's was typically off by a factor of 2.6, either way. The ground state's own program gives the stresses. Our own scripts fit the elastic constants to them, and apply the published formulas."}, "structure": {"cell": {"a": 3.29, "b": 3.828, "c": 12.178}, "sites": [["Ca", "4i", 0, 0, 0.3507], ["Cu", "2a", 0, 0, 0], ["O", "2d", 0.5, 0, 0.5], ["O", "4i", 0, 0, 0.1607]], "relaxed_in": "PBE", "starting_structure": "a measured one from the Crystallography Open Database"}, "values": {"longitudinal_sound_speed_of_a_polycrystal_in_km/s": 6.79, "shear_sound_speed_of_a_polycrystal_in_km/s": 3.82, "Debye_mean_of_the_sound_speeds_in_km/s": 4.15, "highest_sound_speed_in_any_direction_in_km/s": 8.19, "lowest_sound_speed_in_any_direction_in_km/s": 2.82, "acoustic_impedance_of_a_polycrystal_in_MRayl": 28.2, "Debye_temperature_from_the_elastic_constants_in_K": 529, "least_lattice_thermal_conductivity_at_300_K_by_Cahill's_model_in_W/(m_K)": 1.2, "lattice_thermal_conductivity_at_300_K_by_Slack's_formula_in_W/(m_K)": 13.8}, "notes_on_the_results": {"notes": ["Sound, from the elastic constants by the DFT code's PBE: in a polycrystal 6.79 km/s lengthwise and 3.82 in shear, from a bulk modulus of 111 GPa, a shear modulus of 60.5 GPa and a density of 4.15 g/cm³. Its acoustic impedance is 28.2 MRayl.", "The three waves' speeds in km/s are 6.45, 3.21 and 2.82 along a; 7.62, 4.90 and 2.82 along b; 7.69, 4.90 and 3.21 along c. Over all directions they range from 2.82 to 8.19.", "Debye temperature: 529 K, from a mean speed of 4.15 km/s, which is over the single crystal's directions and weights the slowest waves most.", "Cahill's model gives 1.20 W/(m K) at 300 K for the conductivity that its lattice would have as a glass, which is roughly the least that it could have.", "Slack's formula gives 14 W/(m K) at 300 K, for 6 atoms in the primitive cell and a Grüneisen parameter of 1.60, which is only guessed from Poisson's ratio, 0.27. No scattering of phonons was calculated."]}, "run_times": {"this_calculation": ["PBE relaxation in a fixed cell for the elastic constants, 9 runs (12 atoms, 12×12×12 k-mesh, spin-polarised): from 58 s to 4.0 min (both of those: 4 steps) on 16 vCPUs, summing to 21 min."]}}